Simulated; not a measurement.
{"formula": "Nb12IrAu3", "space_group": "Pmmm", "property": "Mössbauer parameters", "of": {"nucleus": "197Au"}, "method": {"name": "r²SCAN", "program": "dft", "known_error": "Those of linear gold(I) were 11 to 38% too small, and those of square-planar gold(III) up to 1.9 mm/s off, most of all where the measured one is near zero."}, "notes": ["Spin–orbit coupling is left out, which can move the gradients at and beside Ir and Au. In our tests it moved some heavy elements' by next to nothing, and Bi's in Bi₂Se₃ by over half.", "The line was fitted to shifts from −1.47 to +2.45 mm/s, so one outside that range may be further off."], "caution": "Some of these results are doubtful; see the notes after them.", "structure": {"cell": {"a": 5.194, "b": 5.2, "c": 10.41}, "sites": [["Nb", "2i", 0.2554, 0, 0], ["Nb", "2j", 0.2503, 0, 0.5], ["Nb", "2r", 0, 0.5, 0.1208], ["Nb", "2r", 0, 0.5, 0.3738], ["Nb", "4v", 0.5, 0.254, 0.246], ["Ir", "1f", 0.5, 0.5, 0], ["Au", "1h", 0.5, 0.5, 0.5], ["Au", "2q", 0, 0, 0.2491]], "relaxed_in": "r²SCAN", "starting_structure": "a calculated one from the Materials Project"}, "values": {"sites": {"Au1": {"isomer_shift_mm_per_s": null, "quadrupole_splitting_mm_per_s": 0.07, "Vzz_1e21_V_per_m2": 0.69, "asymmetry": 0.34, "Vzz_axis": "along c"}, "Au2": {"isomer_shift_mm_per_s": null, "quadrupole_splitting_mm_per_s": 0.06, "Vzz_1e21_V_per_m2": 0.59, "asymmetry": 0.06, "Vzz_axis": "along a"}}}, "ground_state": {"method": "r²SCAN", "program": "dft", "energy_above_hull_meV_per_atom": 5, "magnetic_order": "none"}, "notes_on_the_results": {"notes": ["The parameters are for atoms at rest. Velocities are for the γ ray of 77.3 keV. The splitting has the sign of eQVzz, for the ground level's tabulated quadrupole moment Q of +547 mb (Stone, IAEA, INDC(NDS)-0833, 2021). A site's number counts its element's sites in the structure's order.", "At Au1 the isomer shift comes out as +5.10 mm/s.", "At Au1, a coarser mesh of k-points changes the quadrupole splitting by 0.01 mm/s.", "At Au2 the isomer shift comes out as +5.05 mm/s.", "By Löwdin's projections in the DFT code, Au1's d orbitals hold 9.41 electrons, and dxy + dx²−y² − (dxz + dyz)/2 − dz² is 0.00, with z along the axis of Vzz; Au2's d orbitals hold 9.41 electrons, and dxy + dx²−y² − (dxz + dyz)/2 − dz² is 0.00, with z along the axis of Vzz. These counts move charge from anions to cations, so they compare only between sites with like neighbours, and to about 0.03 electron. A positive imbalance makes Vzz more positive, but uneven p orbitals, which aren't counted, often outweigh it.", "The isomer shift is against a source in Pt, from the density at the nucleus by a straight line that is fitted to the measured shifts of 12 sites. It misses those by nearly a fifth of their range, so the shift isn't given as a value."]}, "run_times": {"this_property": ["r²SCAN single point with electric field gradients (16 atoms, 648 k-points): 1.8 min on 4 vCPUs (Intel Xeon).", "r²SCAN single point with electric field gradients on a coarser k-mesh as a check (16 atoms, 320 k-points): 92 s on 4 vCPUs (Intel Xeon).", "r²SCAN single point (16 atoms, 320 k-points): 22 s on 16 vCPUs (AMD EPYC).", "Together these used 19 vCPU-minutes."]}}